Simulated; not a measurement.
{"material": "Al in Cu", "family": "solutes and stacking faults in copper", "design": {"metal": "Cu", "solute": "Al"}, "subject": "A solute's effect on the intrinsic stacking fault of an fcc metal", "method": "The DFT code: r²SCAN with PAW at 420 eV and Gaussian smearing of 0.2 eV, extrapolated to none. Periodic stacks of six close-packed layers of four atoms, with and without an intrinsic fault, have their atoms relaxed in a fixed cell, on a mesh of 15×15×5 k-points, or 17×17×6 in Cu. A solute's volume comes from the stress in a cube of 108 atoms, which the learned potential PET-OMat relaxes first. It has 6×6×6 k-points, or 3×3×3 where a solute off centre leaves too little symmetry, which moved three solutes' volumes by 0.3 to 0.8 Å³. Solutes from Ti to Co, Nb to Ru and Ta to Os are given a starting spin. If PET-OMat finds that a rattle lowers any stack with the solute, all four start from its rattled minima. Those stacks, and the ones with spin in Ag or Au, have 11×11×4 k-points, or 13×13×5 in Cu. Those with Fe or Co have 9×9×3, which moved their unrelaxed slopes by under 0.2 mJ/m². They are also relaxed from four random fillings of that atom's d shell, and the lowest state counts.", "check_against_measurements": {"summary": "Six pure metals' faults were compared with the medians of electron microscopy's values (among them Cockayne 1971, Stobbs 1971, Jenkins 1972, Carter 1977, Mills 1989 and Balk 2001), and the ratio between two of them was about 30% off. Five solutes' slopes were 1.6 mJ/m² off for each at.%, against 2.7 for predicting no change: Sn in Ag (Ruff 1967), and in Cu, where ours were all steeper, Al (Carter 1977 and others), Mn (Phil. Mag. A 56, 161, 1987), Zn (Howie 1961) and Ge (J. Phys. Soc. Japan 18 Suppl. II, 118, 1963), the last two being single alloys of 8 to 10 at.% that we set against other studies' pure Cu. A sixth, Mg in Al (Kritzinger 1967), whose measured change is within its own error, was missed by 36. Those slopes took the pure metal as the zero. After tests in thicker stacks the third layer replaced it, and the same five are then 0.95 mJ/m² off, which is no fresh test. Differences between solutes were tested only within Cu, while nothing checks a solute in Au or the added volume.", "properties": {"slope of the stacking-fault energy": {"bar": "missed, with an error of 1.6 mJ/m² on five solutes in Cu and Ag, which is just at the bar and beats the 2.7 of predicting no change, though counting an imprecise measurement in Al would make both about 15, and the slope's zero has since been changed", "least_change_taken_as_resolved": "2.4 mJ/m² per at.%"}}}, "limits": "All is at 0 K. The solute takes the place of a metal atom and lies at random, so it doesn't gather at the fault, and whether it would dissolve or precipitate isn't tested. Each solute has six images of itself two bond lengths away in its layer, with their spins parallel. The third layer is the slope's zero, which leaves out whatever the solute does from afar, as by swelling the lattice. For six solutes in Cu, five of them picked since their third layer lay far from the pure metal's value, stacks of twelve layers gave slopes within 1.0 mJ/m² of these with their own farthest layer as the zero, and within 2.6 with the pure metal as the zero. All four slopes that were checked in Cu were 0.4 to 1.2 mJ/m² too negative, so the sign of a slope smaller than that is unsure. Lower states are sought only in the stacks with Fe or Co, from four other starts, which may miss one. Any other cell with spin starts from one state.", "values": [{"property": "volume that one dissolved atom adds", "value": 2.638, "unit": "Å³"}, {"property": "stacking-fault energy of the pure metal", "value": 51.074, "unit": "mJ/m²"}, {"property": "slope of the stacking-fault energy", "value": -4.27, "unit": "mJ/m² per at.%"}], "report": "Cu is fcc here, with a = 3.577 Å and a bulk modulus of 163 GPa.\nIn the grain, Al (in place of one Cu, 12 neighbours at 2.54 Å and the next at 3.58) changes the volume by +2.64 Å³, or +23% of one Cu atom's. The learned potential PET-OMat relaxed that cell, and r²SCAN's forces on it were too small to ask for a further step.\nAt 0 K, the intrinsic stacking fault of pure Cu costs 51.1 mJ/m². With Al as a quarter of the first, second or third layer from the fault, it costs 8.5, 31.6 or 46.7. In so thin a stack the solute's images can shift all three alike, so the third is taken as the zero. A random solution has the first two's differences from it on both sides of the fault, so each at.% changes the fault's energy by -4.27 mJ/m².", "cells": [{"cell": "clean grain", "dft_version": "0.2.0", "k_mesh": [6, 6, 6], "energy_eV": -716173.368090774, "stress_GPa": [[-0.0239, 0.0, -0.0], [0.0, -0.0239, -0.0], [-0.0, -0.0, -0.0239]], "total_site_moment_bohr_magnetons": 0.0, "start_made_by": "the ideal lattice", "start_angstrom": {"symbols": ["Cu", "Cu", "Cu", "Cu", "Cu", "Cu", "Cu", "Cu", "Cu", "Cu", "Cu", "Cu", "Cu", "Cu", "Cu", "Cu", "Cu", "Cu", "Cu", "Cu", "Cu", "Cu", "Cu", "Cu", "Cu", "Cu", "Cu", "Cu", "Cu", "Cu", "Cu", "Cu", "Cu", "Cu", "Cu", "Cu", "Cu", "Cu", "Cu", "Cu", "Cu", "Cu", "Cu", "Cu", "Cu", "Cu", "Cu", "Cu", "Cu", "Cu", "Cu", "Cu", "Cu", "Cu", "Cu", "Cu", "Cu", "Cu", "Cu", "Cu", "Cu", "Cu", "Cu", "Cu", "Cu", "Cu", "Cu", "Cu", "Cu", "Cu", "Cu", "Cu", "Cu", "Cu", "Cu", "Cu", "Cu", "Cu", "Cu", "Cu", "Cu", "Cu", "Cu", "Cu", "Cu", "Cu", "Cu", "Cu", "Cu", "Cu", "Cu", "Cu", "Cu", "Cu", "Cu", "Cu", "Cu", "Cu", "Cu", "Cu", "Cu", "Cu", "Cu", "Cu", "Cu", "Cu", "Cu", "Cu"], "cell": [[10.7304, 0.0, 0.0], [0.0, 10.7304, 0.0], [0.0, 0.0, 10.7304]], "positions": [[0.0, 0.0, 0.0], [0.0, 1.7884, 1.7884], [1.7884, 0.0, 1.7884], [1.7884, 1.7884, 0.0], [0.0, 0.0, 3.5768], [0.0, 1.7884, 5.3652], [1.7884, 0.0, 5.3652], [1.7884, 1.7884, 3.5768], [0.0, 0.0, 7.1536], [0.0, 1.7884, 8.942], [1.7884, 0.0, 8.942], [1.7884, 1.7884, 7.1536], [0.0, 3.5768, 0.0], [0.0, 5.3652, 1.7884], [1.7884, 3.5768, 1.7884], [1.7884, 5.3652, 0.0], [0.0, 3.5768, 3.5768], [0.0, 5.3652, 5.3652], [1.7884, 3.5768, 5.3652], [1.7884, 5.3652, 3.5768], [0.0, 3.5768, 7.1536], [0.0, 5.3652, 8.942], [1.7884, 3.5768, 8.942], [1.7884, 5.3652, 7.1536], [0.0, 7.1536, 0.0], [0.0, 8.942, 1.7884], [1.7884, 7.1536, 1.7884], [1.7884, 8.942, 0.0], [0.0, 7.1536, 3.5768], [0.0, 8.942, 5.3652], [1.7884, 7.1536, 5.3652], [1.7884, 8.942, 3.5768], [0.0, 7.1536, 7.1536], [0.0, 8.942, 8.942], [1.7884, 7.1536, 8.942], [1.7884, 8.942, 7.1536], [3.5768, 0.0, 0.0], [3.5768, 1.7884, 1.7884], [5.3652, 0.0, 1.7884], [5.3652, 1.7884, 0.0], [3.5768, 0.0, 3.5768], [3.5768, 1.7884, 5.3652], [5.3652, 0.0, 5.3652], [5.3652, 1.7884, 3.5768], [3.5768, 0.0, 7.1536], [3.5768, 1.7884, 8.942], [5.3652, 0.0, 8.942], [5.3652, 1.7884, 7.1536], [3.5768, 3.5768, 0.0], [3.5768, 5.3652, 1.7884], [5.3652, 3.5768, 1.7884], [5.3652, 5.3652, 0.0], [3.5768, 3.5768, 3.5768], [3.5768, 5.3652, 5.3652], [5.3652, 3.5768, 5.3652], [5.3652, 5.3652, 3.5768], [3.5768, 3.5768, 7.1536], [3.5768, 5.3652, 8.942], [5.3652, 3.5768, 8.942], [5.3652, 5.3652, 7.1536], [3.5768, 7.1536, 0.0], [3.5768, 8.942, 1.7884], [5.3652, 7.1536, 1.7884], [5.3652, 8.942, 0.0], [3.5768, 7.1536, 3.5768], [3.5768, 8.942, 5.3652], [5.3652, 7.1536, 5.3652], [5.3652, 8.942, 3.5768], [3.5768, 7.1536, 7.1536], [3.5768, 8.942, 8.942], [5.3652, 7.1536, 8.942], [5.3652, 8.942, 7.1536], [7.1536, 0.0, 0.0], [7.1536, 1.7884, 1.7884], [8.942, 0.0, 1.7884], [8.942, 1.7884, 0.0], [7.1536, 0.0, 3.5768], [7.1536, 1.7884, 5.3652], [8.942, 0.0, 5.3652], [8.942, 1.7884, 3.5768], [7.1536, 0.0, 7.1536], [7.1536, 1.7884, 8.942], [8.942, 0.0, 8.942], [8.942, 1.7884, 7.1536], [7.1536, 3.5768, 0.0], [7.1536, 5.3652, 1.7884], [8.942, 3.5768, 1.7884], [8.942, 5.3652, 0.0], [7.1536, 3.5768, 3.5768], [7.1536, 5.3652, 5.3652], [8.942, 3.5768, 5.3652], [8.942, 5.3652, 3.5768], [7.1536, 3.5768, 7.1536], [7.1536, 5.3652, 8.942], [8.942, 3.5768, 8.942], [8.942, 5.3652, 7.1536], [7.1536, 7.1536, 0.0], [7.1536, 8.942, 1.7884], [8.942, 7.1536, 1.7884], [8.942, 8.942, 0.0], [7.1536, 7.1536, 3.5768], [7.1536, 8.942, 5.3652], [8.942, 7.1536, 5.3652], [8.942, 8.942, 3.5768], [7.1536, 7.1536, 7.1536], [7.1536, 8.942, 8.942], [8.942, 7.1536, 8.942], [8.942, 8.942, 7.1536]]}, "relaxed_by_dft_angstrom": {"symbols": ["Cu", "Cu", "Cu", "Cu", "Cu", "Cu", "Cu", "Cu", "Cu", "Cu", "Cu", "Cu", "Cu", "Cu", "Cu", "Cu", "Cu", "Cu", "Cu", "Cu", "Cu", "Cu", "Cu", "Cu", "Cu", "Cu", "Cu", "Cu", "Cu", "Cu", "Cu", "Cu", "Cu", "Cu", "Cu", "Cu", "Cu", "Cu", "Cu", "Cu", "Cu", "Cu", "Cu", "Cu", "Cu", "Cu", "Cu", "Cu", "Cu", "Cu", "Cu", "Cu", "Cu", "Cu", "Cu", "Cu", "Cu", "Cu", "Cu", "Cu", "Cu", "Cu", "Cu", "Cu", "Cu", "Cu", "Cu", "Cu", "Cu", "Cu", "Cu", "Cu", "Cu", "Cu", "Cu", "Cu", "Cu", "Cu", "Cu", "Cu", "Cu", "Cu", "Cu", "Cu", "Cu", "Cu", "Cu", "Cu", "Cu", "Cu", "Cu", "Cu", "Cu", "Cu", "Cu", "Cu", "Cu", "Cu", "Cu", "Cu", "Cu", "Cu", "Cu", "Cu", "Cu", "Cu", "Cu", "Cu"], "cell": [[10.7304, 0.0, 0.0], [0.0, 10.7304, 0.0], [0.0, 0.0, 10.7304]], "positions": [[-0.0, -0.0, -0.0], [-0.0, 1.7884, 1.7884], [1.7884, -0.0, 1.7884], [1.7884, 1.7884, -0.0], [-0.0, -0.0, 3.5768], [-0.0, 1.7884, 5.3652], [1.7884, -0.0, 5.3652], [1.7884, 1.7884, 3.5768], [-0.0, -0.0, 7.1536], [-0.0, 1.7884, 8.942], [1.7884, -0.0, 8.942], [1.7884, 1.7884, 7.1536], [-0.0, 3.5768, -0.0], [-0.0, 5.3652, 1.7884], [1.7884, 3.5768, 1.7884], [1.7884, 5.3652, -0.0], [-0.0, 3.5768, 3.5768], [-0.0, 5.3652, 5.3652], [1.7884, 3.5768, 5.3652], [1.7884, 5.3652, 3.5768], [-0.0, 3.5768, 7.1536], [-0.0, 5.3652, 8.942], [1.7884, 3.5768, 8.942], [1.7884, 5.3652, 7.1536], [-0.0, 7.1536, -0.0], [-0.0, 8.942, 1.7884], [1.7884, 7.1536, 1.7884], [1.7884, 8.942, -0.0], [-0.0, 7.1536, 3.5768], [-0.0, 8.942, 5.3652], [1.7884, 7.1536, 5.3652], [1.7884, 8.942, 3.5768], [-0.0, 7.1536, 7.1536], [-0.0, 8.942, 8.942], [1.7884, 7.1536, 8.942], [1.7884, 8.942, 7.1536], [3.5768, -0.0, -0.0], [3.5768, 1.7884, 1.7884], [5.3652, -0.0, 1.7884], [5.3652, 1.7884, -0.0], [3.5768, -0.0, 3.5768], [3.5768, 1.7884, 5.3652], [5.3652, -0.0, 5.3652], [5.3652, 1.7884, 3.5768], [3.5768, -0.0, 7.1536], [3.5768, 1.7884, 8.942], [5.3652, -0.0, 8.942], [5.3652, 1.7884, 7.1536], [3.5768, 3.5768, -0.0], [3.5768, 5.3652, 1.7884], [5.3652, 3.5768, 1.7884], [5.3652, 5.3652, -0.0], [3.5768, 3.5768, 3.5768], [3.5768, 5.3652, 5.3652], [5.3652, 3.5768, 5.3652], [5.3652, 5.3652, 3.5768], [3.5768, 3.5768, 7.1536], [3.5768, 5.3652, 8.942], [5.3652, 3.5768, 8.942], [5.3652, 5.3652, 7.1536], [3.5768, 7.1536, -0.0], [3.5768, 8.942, 1.7884], [5.3652, 7.1536, 1.7884], [5.3652, 8.942, -0.0], [3.5768, 7.1536, 3.5768], [3.5768, 8.942, 5.3652], [5.3652, 7.1536, 5.3652], [5.3652, 8.942, 3.5768], [3.5768, 7.1536, 7.1536], [3.5768, 8.942, 8.942], [5.3652, 7.1536, 8.942], [5.3652, 8.942, 7.1536], [7.1536, -0.0, -0.0], [7.1536, 1.7884, 1.7884], [8.942, -0.0, 1.7884], [8.942, 1.7884, -0.0], [7.1536, -0.0, 3.5768], [7.1536, 1.7884, 5.3652], [8.942, -0.0, 5.3652], [8.942, 1.7884, 3.5768], [7.1536, -0.0, 7.1536], [7.1536, 1.7884, 8.942], [8.942, -0.0, 8.942], [8.942, 1.7884, 7.1536], [7.1536, 3.5768, -0.0], [7.1536, 5.3652, 1.7884], [8.942, 3.5768, 1.7884], [8.942, 5.3652, -0.0], [7.1536, 3.5768, 3.5768], [7.1536, 5.3652, 5.3652], [8.942, 3.5768, 5.3652], [8.942, 5.3652, 3.5768], [7.1536, 3.5768, 7.1536], [7.1536, 5.3652, 8.942], [8.942, 3.5768, 8.942], [8.942, 5.3652, 7.1536], [7.1536, 7.1536, -0.0], [7.1536, 8.942, 1.7884], [8.942, 7.1536, 1.7884], [8.942, 8.942, -0.0], [7.1536, 7.1536, 3.5768], [7.1536, 8.942, 5.3652], [8.942, 7.1536, 5.3652], [8.942, 8.942, 3.5768], [7.1536, 7.1536, 7.1536], [7.1536, 8.942, 8.942], [8.942, 7.1536, 8.942], [8.942, 8.942, 7.1536]]}}, {"cell": "grain with one Al", "site": "in place of one Cu, 12 neighbours at 2.54 Å and the next at 3.58", "energy_from_the_grain_eV": 0.0, "k_mesh": [6, 6, 6], "energy_eV": -710083.2864869009, "stress_GPa": [[-0.3723, -0.0, 0.0], [-0.0, -0.3723, -0.0], [0.0, -0.0, -0.3723]], "total_site_moment_bohr_magnetons": 0.0, "start_made_by": "relaxation in the learned potential PET-OMat", "start_angstrom": {"symbols": ["Al", "Cu", "Cu", "Cu", "Cu", "Cu", "Cu", "Cu", "Cu", "Cu", "Cu", "Cu", "Cu", "Cu", "Cu", "Cu", "Cu", "Cu", "Cu", "Cu", "Cu", "Cu", "Cu", "Cu", "Cu", "Cu", "Cu", "Cu", "Cu", "Cu", "Cu", "Cu", "Cu", "Cu", "Cu", "Cu", "Cu", "Cu", "Cu", "Cu", "Cu", "Cu", "Cu", "Cu", "Cu", "Cu", "Cu", "Cu", "Cu", "Cu", "Cu", "Cu", "Cu", "Cu", "Cu", "Cu", "Cu", "Cu", "Cu", "Cu", "Cu", "Cu", "Cu", "Cu", "Cu", "Cu", "Cu", "Cu", "Cu", "Cu", "Cu", "Cu", "Cu", "Cu", "Cu", "Cu", "Cu", "Cu", "Cu", "Cu", "Cu", "Cu", "Cu", "Cu", "Cu", "Cu", "Cu", "Cu", "Cu", "Cu", "Cu", "Cu", "Cu", "Cu", "Cu", "Cu", "Cu", "Cu", "Cu", "Cu", "Cu", "Cu", "Cu", "Cu", "Cu", "Cu", "Cu", "Cu"], "cell": [[10.7304, 0.0, 0.0], [0.0, 10.7304, 0.0], [0.0, 0.0, 10.7304]], "positions": [[0.001142, 0.002503, 0.005775], [0.001142, 1.799302, 1.802574], [1.797941, 0.002503, 1.802574], [1.797941, 1.799302, 0.005775], [0.001142, 0.002503, 3.58985], [0.001142, 1.793054, 5.370975], [1.791692, 0.002503, 5.370975], [1.792711, 1.794072, 3.586628], [0.001142, 0.002503, 7.1521], [0.001142, 1.799302, 8.939376], [1.797941, 0.002503, 8.939376], [1.792711, 1.794072, 7.155322], [0.001142, 3.586578, 0.005775], [0.001142, 5.367703, 1.796326], [1.792711, 3.583356, 1.797344], [1.791692, 5.367703, 0.005775], [0.001142, 3.582919, 3.586191], [0.001142, 5.367703, 5.370975], [1.790949, 3.581197, 5.370975], [1.790949, 5.367703, 3.584469], [0.001142, 3.582919, 7.155759], [0.001142, 5.367703, 8.945624], [1.792711, 3.583356, 8.944606], [1.790949, 5.367703, 7.157481], [0.001142, 7.148828, 0.005775], [0.001142, 8.936104, 1.802574], [1.792711, 7.15205, 1.797344], [1.797941, 8.936104, 0.005775], [0.001142, 7.152488, 3.586191], [0.001142, 8.942352, 5.370975], [1.790949, 7.154209, 5.370975], [1.792711, 8.941334, 3.586628], [0.001142, 7.152488, 7.155759], [0.001142, 8.936104, 8.939376], [1.792711, 7.15205, 8.944606], [1.792711, 8.941334, 7.155322], [3.585216, 0.002503, 0.005775], [3.581994, 1.794072, 1.797344], [5.366342, 0.002503, 1.796326], [5.366342, 1.793054, 0.005775], [3.581557, 0.002503, 3.586191], [3.579836, 1.792311, 5.370975], [5.366342, 0.002503, 5.370975], [5.366342, 1.792311, 3.584469], [3.581557, 0.002503, 7.155759], [3.581994, 1.794072, 8.944606], [5.366342, 0.002503, 8.945624], [5.366342, 1.792311, 7.157481], [3.581557, 3.582919, 0.005775], [3.579836, 5.367703, 1.795583], [5.366342, 3.581197, 1.795583], [5.366342, 5.367703, 0.005775], [3.5798, 3.581161, 3.584433], [3.579104, 5.367703, 5.370975], [5.366342, 3.580465, 5.370975], [5.366342, 5.367703, 3.583737], [3.5798, 3.581161, 7.157517], [3.579836, 5.367703, 8.946367], [5.366342, 3.581197, 8.946367], [5.366342, 5.367703, 7.158213], [3.581557, 7.152488, 0.005775], [3.581994, 8.941334, 1.797344], [5.366342, 7.154209, 1.795583], [5.366342, 8.942352, 0.005775], [3.5798, 7.154245, 3.584433], [3.579836, 8.943095, 5.370975], [5.366342, 7.154941, 5.370975], [5.366342, 8.943095, 3.584469], [3.5798, 7.154245, 7.157517], [3.581994, 8.941334, 8.944606], [5.366342, 7.154209, 8.946367], [5.366342, 8.943095, 7.157481], [7.147467, 0.002503, 0.005775], [7.150689, 1.794072, 1.797344], [8.934743, 0.002503, 1.802574], [8.934743, 1.799302, 0.005775], [7.151126, 0.002503, 3.586191], [7.152847, 1.792311, 5.370975], [8.940991, 0.002503, 5.370975], [8.939972, 1.794072, 3.586628], [7.151126, 0.002503, 7.155759], [7.150689, 1.794072, 8.944606], [8.934743, 0.002503, 8.939376], [8.939972, 1.794072, 7.155322], [7.151126, 3.582919, 0.005775], [7.152847, 5.367703, 1.795583], [8.939972, 3.583356, 1.797344], [8.940991, 5.367703, 0.005775], [7.152884, 3.581161, 3.584433], [7.15358, 5.367703, 5.370975], [8.941734, 3.581197, 5.370975], [8.941734, 5.367703, 3.584469], [7.152884, 3.581161, 7.157517], [7.152847, 5.367703, 8.946367], [8.939972, 3.583356, 8.944606], [8.941734, 5.367703, 7.157481], [7.151126, 7.152488, 0.005775], [7.150689, 8.941334, 1.797344], [8.939972, 7.15205, 1.797344], [8.934743, 8.936104, 0.005775], [7.152884, 7.154245, 3.584433], [7.152847, 8.943095, 5.370975], [8.941734, 7.154209, 5.370975], [8.939972, 8.941334, 3.586628], [7.152884, 7.154245, 7.157517], [7.150689, 8.941334, 8.944606], [8.939972, 7.15205, 8.944606], [8.939972, 8.941334, 7.155322]]}, "relaxed_by_dft_angstrom": {"symbols": ["Al", "Cu", "Cu", "Cu", "Cu", "Cu", "Cu", "Cu", "Cu", "Cu", "Cu", "Cu", "Cu", "Cu", "Cu", "Cu", "Cu", "Cu", "Cu", "Cu", "Cu", "Cu", "Cu", "Cu", "Cu", "Cu", "Cu", "Cu", "Cu", "Cu", "Cu", "Cu", "Cu", "Cu", "Cu", "Cu", "Cu", "Cu", "Cu", "Cu", "Cu", "Cu", "Cu", "Cu", "Cu", "Cu", "Cu", "Cu", "Cu", "Cu", "Cu", "Cu", "Cu", "Cu", "Cu", "Cu", "Cu", "Cu", "Cu", "Cu", "Cu", "Cu", "Cu", "Cu", "Cu", "Cu", "Cu", "Cu", "Cu", "Cu", "Cu", "Cu", "Cu", "Cu", "Cu", "Cu", "Cu", "Cu", "Cu", "Cu", "Cu", "Cu", "Cu", "Cu", "Cu", "Cu", "Cu", "Cu", "Cu", "Cu", "Cu", "Cu", "Cu", "Cu", "Cu", "Cu", "Cu", "Cu", "Cu", "Cu", "Cu", "Cu", "Cu", "Cu", "Cu", "Cu", "Cu", "Cu"], "cell": [[10.7304, 0.0, 0.0], [0.0, 10.7304, 0.0], [0.0, 0.0, 10.7304]], "positions": [[0.001142, 0.002503, 0.005775], [0.001142, 1.799302, 1.802574], [1.797941, 0.002503, 1.802574], [1.797941, 1.799302, 0.005775], [0.001142, 0.002503, 3.58985], [0.001142, 1.793054, 5.370975], [1.791693, 0.002503, 5.370975], [1.792711, 1.794072, 3.586628], [0.001142, 0.002503, 7.1521], [0.001142, 1.799302, 8.939376], [1.797941, 0.002503, 8.939376], [1.792711, 1.794072, 7.155322], [0.001142, 3.586578, 0.005775], [0.001142, 5.367703, 1.796326], [1.792711, 3.583356, 1.797344], [1.791693, 5.367703, 0.005775], [0.001142, 3.582919, 3.586191], [0.001142, 5.367703, 5.370975], [1.79095, 3.581197, 5.370975], [1.79095, 5.367703, 3.584469], [0.001142, 3.582919, 7.155759], [0.001142, 5.367703, 8.945624], [1.792711, 3.583356, 8.944606], [1.79095, 5.367703, 7.157481], [0.001142, 7.148828, 0.005775], [0.001142, 8.936104, 1.802574], [1.792711, 7.15205, 1.797344], [1.797941, 8.936104, 0.005775], [0.001142, 7.152487, 3.586191], [0.001142, 8.942352, 5.370975], [1.79095, 7.154209, 5.370975], [1.792711, 8.941334, 3.586628], [0.001142, 7.152487, 7.155759], [0.001142, 8.936104, 8.939376], [1.792711, 7.15205, 8.944606], [1.792711, 8.941334, 7.155322], [3.585217, 0.002503, 0.005775], [3.581995, 1.794072, 1.797344], [5.366342, 0.002503, 1.796326], [5.366342, 1.793054, 0.005775], [3.581557, 0.002503, 3.586191], [3.579836, 1.792311, 5.370975], [5.366342, 0.002503, 5.370975], [5.366342, 1.792311, 3.584469], [3.581557, 0.002503, 7.155759], [3.581995, 1.794072, 8.944606], [5.366342, 0.002503, 8.945624], [5.366342, 1.792311, 7.157481], [3.581557, 3.582919, 0.005775], [3.579836, 5.367703, 1.795583], [5.366342, 3.581197, 1.795583], [5.366342, 5.367703, 0.005775], [3.5798, 3.581161, 3.584433], [3.579104, 5.367703, 5.370975], [5.366342, 3.580465, 5.370975], [5.366342, 5.367703, 3.583737], [3.5798, 3.581161, 7.157517], [3.579836, 5.367703, 8.946367], [5.366342, 3.581197, 8.946367], [5.366342, 5.367703, 7.158213], [3.581557, 7.152487, 0.005775], [3.581995, 8.941334, 1.797344], [5.366342, 7.154209, 1.795583], [5.366342, 8.942352, 0.005775], [3.5798, 7.154245, 3.584433], [3.579836, 8.943095, 5.370975], [5.366342, 7.154941, 5.370975], [5.366342, 8.943095, 3.584469], [3.5798, 7.154245, 7.157517], [3.581995, 8.941334, 8.944606], [5.366342, 7.154209, 8.946367], [5.366342, 8.943095, 7.157481], [7.147467, 0.002503, 0.005775], [7.150689, 1.794072, 1.797344], [8.934743, 0.002503, 1.802574], [8.934743, 1.799302, 0.005775], [7.151126, 0.002503, 3.586191], [7.152848, 1.792311, 5.370975], [8.940991, 0.002503, 5.370975], [8.939973, 1.794072, 3.586628], [7.151126, 0.002503, 7.155759], [7.150689, 1.794072, 8.944606], [8.934743, 0.002503, 8.939376], [8.939973, 1.794072, 7.155322], [7.151126, 3.582919, 0.005775], [7.152848, 5.367703, 1.795583], [8.939973, 3.583356, 1.797344], [8.940991, 5.367703, 0.005775], [7.152884, 3.581161, 3.584433], [7.15358, 5.367703, 5.370975], [8.941734, 3.581197, 5.370975], [8.941734, 5.367703, 3.584469], [7.152884, 3.581161, 7.157517], [7.152848, 5.367703, 8.946367], [8.939973, 3.583356, 8.944606], [8.941734, 5.367703, 7.157481], [7.151126, 7.152487, 0.005775], [7.150689, 8.941334, 1.797344], [8.939973, 7.15205, 1.797344], [8.934743, 8.936104, 0.005775], [7.152884, 7.154245, 3.584433], [7.152848, 8.943095, 5.370975], [8.941734, 7.154209, 5.370975], [8.939973, 8.941334, 3.586628], [7.152884, 7.154245, 7.157517], [7.150689, 8.941334, 8.944606], [8.939973, 7.15205, 8.944606], [8.939973, 8.941334, 7.155322]]}}, {"cell": "close-packed stack, pure, with no fault", "dft_version": "0.2.0", "k_mesh": [17, 17, 6], "energy_eV": -159149.63501118048, "stress_GPa": [[0.0188, -0.0, 0.0], [-0.0, 0.0188, -0.0], [0.0, -0.0, -0.026]], "total_site_moment_bohr_magnetons": 0.0, "start_made_by": "the ideal lattice", "start_angstrom": {"symbols": ["Cu", "Cu", "Cu", "Cu", "Cu", "Cu", "Cu", "Cu", "Cu", "Cu", "Cu", "Cu", "Cu", "Cu", "Cu", "Cu", "Cu", "Cu", "Cu", "Cu", "Cu", "Cu", "Cu", "Cu"], "cell": [[5.058642, -0.0, 0.0], [2.529321, 4.380912, 0.0], [0.0, -0.0, 12.391091]], "positions": [[0.0, 0.0, 0.0], [1.26466, 2.190456, 0.0], [2.529321, -0.0, 0.0], [3.793981, 2.190456, 0.0], [1.26466, 0.730152, 2.065182], [2.529321, 2.920608, 2.065182], [3.793981, 0.730152, 2.065182], [5.058642, 2.920608, 2.065182], [2.529321, 1.460304, 4.130364], [3.793981, 3.65076, 4.130364], [5.058642, 1.460304, 4.130364], [6.323302, 3.65076, 4.130364], [3.793981, 2.190456, 6.195546], [2.529321, -0.0, 6.195546], [1.26466, 2.190456, 6.195546], [0.0, -0.0, 6.195546], [5.058642, 2.920608, 8.260728], [3.793981, 0.730152, 8.260728], [2.529321, 2.920608, 8.260728], [1.26466, 0.730152, 8.260728], [6.323302, 3.65076, 10.32591], [5.058642, 1.460304, 10.32591], [3.793981, 3.65076, 10.32591], [2.529321, 1.460304, 10.32591]]}, "relaxed_by_dft_angstrom": {"symbols": ["Cu", "Cu", "Cu", "Cu", "Cu", "Cu", "Cu", "Cu", "Cu", "Cu", "Cu", "Cu", "Cu", "Cu", "Cu", "Cu", "Cu", "Cu", "Cu", "Cu", "Cu", "Cu", "Cu", "Cu"], "cell": [[5.058642, 0.0, 0.0], [2.529321, 4.380912, 0.0], [0.0, 0.0, 12.391091]], "positions": [[-0.0, -0.0, 0.0], [1.26466, 2.190456, 0.0], [2.529321, -0.0, 0.0], [3.793981, 2.190456, 0.0], [1.26466, 0.730152, 2.065182], [2.529321, 2.920608, 2.065182], [3.793981, 0.730152, 2.065182], [5.058642, 2.920608, 2.065182], [2.529321, 1.460304, 4.130364], [3.793981, 3.65076, 4.130364], [5.058642, 1.460304, 4.130364], [6.323302, 3.65076, 4.130364], [3.793981, 2.190456, 6.195546], [2.529321, -0.0, 6.195546], [1.26466, 2.190456, 6.195546], [-0.0, -0.0, 6.195546], [5.058642, 2.920608, 8.260728], [3.793981, 0.730152, 8.260728], [2.529321, 2.920608, 8.260728], [1.26466, 0.730152, 8.260728], [6.323302, 3.65076, 10.32591], [5.058642, 1.460304, 10.32591], [3.793981, 3.65076, 10.32591], [2.529321, 1.460304, 10.32591]]}}, {"cell": "close-packed stack, pure, with a fault", "dft_version": "0.2.0", "k_mesh": [17, 17, 6], "energy_eV": -159149.56436518327, "stress_GPa": [[0.0863, -0.001, 0.0045], [-0.001, 0.0851, -0.0026], [0.0045, -0.0026, -0.3107]], "total_site_moment_bohr_magnetons": 0.0, "start_made_by": "the ideal lattice", "start_angstrom": {"symbols": ["Cu", "Cu", "Cu", "Cu", "Cu", "Cu", "Cu", "Cu", "Cu", "Cu", "Cu", "Cu", "Cu", "Cu", "Cu", "Cu", "Cu", "Cu", "Cu", "Cu", "Cu", "Cu", "Cu", "Cu"], "cell": [[5.058642, -0.0, 0.0], [2.529321, 4.380912, 0.0], [-1.26466, 0.730152, 12.391091]], "positions": [[0.0, 0.0, 0.0], [1.26466, 2.190456, 0.0], [2.529321, -0.0, 0.0], [3.793981, 2.190456, 0.0], [1.26466, 0.730152, 2.065182], [2.529321, 2.920608, 2.065182], [3.793981, 0.730152, 2.065182], [5.058642, 2.920608, 2.065182], [2.529321, 1.460304, 4.130364], [3.793981, 3.65076, 4.130364], [5.058642, 1.460304, 4.130364], [6.323302, 3.65076, 4.130364], [3.793981, 2.190456, 6.195546], [5.058642, 4.380912, 6.195546], [1.26466, 2.190456, 6.195546], [2.529321, 4.380912, 6.195546], [5.058642, 2.920608, 8.260728], [3.793981, 0.730152, 8.260728], [2.529321, 2.920608, 8.260728], [1.26466, 0.730152, 8.260728], [1.26466, 3.65076, 10.32591], [0.0, 1.460304, 10.32591], [3.793981, 3.65076, 10.32591], [2.529321, 1.460304, 10.32591]]}, "relaxed_by_dft_angstrom": {"symbols": ["Cu", "Cu", "Cu", "Cu", "Cu", "Cu", "Cu", "Cu", "Cu", "Cu", "Cu", "Cu", "Cu", "Cu", "Cu", "Cu", "Cu", "Cu", "Cu", "Cu", "Cu", "Cu", "Cu", "Cu"], "cell": [[5.058642, 0.0, 0.0], [2.529321, 4.380912, 0.0], [-1.26466, 0.730152, 12.391091]], "positions": [[2.9e-05, -1.7e-05, 0.003569], [1.264689, 2.190439, 0.003569], [2.52935, -1.7e-05, 0.003569], [3.79401, 2.190439, 0.003569], [1.264682, 0.730139, 2.069665], [2.529342, 2.920595, 2.069665], [3.794003, 0.730139, 2.069665], [5.058663, 2.920595, 2.069665], [2.52933, 1.460299, 4.131481], [3.793991, 3.650755, 4.131481], [5.058651, 1.460299, 4.131481], [6.323312, 3.650755, 4.131481], [3.793972, 2.190461, 6.194429], [5.058632, 4.380917, 6.194429], [1.264651, 2.190461, 6.194429], [2.529311, 4.380917, 6.194429], [5.05862, 2.920621, 8.256245], [3.79396, 0.730165, 8.256245], [2.529299, 2.920621, 8.256245], [1.264639, 0.730165, 8.256245], [1.264631, 3.650777, 10.322341], [-2.9e-05, 1.460321, 10.322341], [3.793952, 3.650777, 10.322341], [2.529292, 1.460321, 10.322341]]}}, {"cell": "close-packed stack, one Al, with no fault", "k_mesh": [17, 17, 6], "energy_eV": -153059.55588274804, "stress_GPa": [[-0.0704, 0.0, -0.0], [0.0, -0.0704, -0.0], [-0.0, -0.0, -0.0761]], "total_site_moment_bohr_magnetons": 0.0, "start_made_by": "the ideal lattice", "start_angstrom": {"symbols": ["Al", "Cu", "Cu", "Cu", "Cu", "Cu", "Cu", "Cu", "Cu", "Cu", "Cu", "Cu", "Cu", "Cu", "Cu", "Cu", "Cu", "Cu", "Cu", "Cu", "Cu", "Cu", "Cu", "Cu"], "cell": [[5.074198, -0.0, -0.0], [2.537099, 4.394385, -0.0], [0.0, -0.0, 12.429197]], "positions": [[0.0, 0.0, 0.0], [1.26855, 2.197192, -0.0], [2.537099, -0.0, -0.0], [3.805649, 2.197192, -0.0], [1.26855, 0.732397, 2.071533], [2.537099, 2.92959, 2.071533], [3.805649, 0.732397, 2.071533], [5.074198, 2.92959, 2.071533], [2.537099, 1.464795, 4.143066], [3.805649, 3.661987, 4.143066], [5.074198, 1.464795, 4.143066], [6.342748, 3.661987, 4.143066], [3.805649, 2.197192, 6.214598], [2.537099, -0.0, 6.214598], [1.26855, 2.197192, 6.214598], [0.0, -0.0, 6.214598], [5.074198, 2.92959, 8.286131], [3.805649, 0.732397, 8.286131], [2.537099, 2.92959, 8.286131], [1.26855, 0.732397, 8.286131], [6.342748, 3.661987, 10.357664], [5.074198, 1.464795, 10.357664], [3.805649, 3.661987, 10.357664], [2.537099, 1.464795, 10.357664]]}, "relaxed_by_dft_angstrom": {"symbols": ["Al", "Cu", "Cu", "Cu", "Cu", "Cu", "Cu", "Cu", "Cu", "Cu", "Cu", "Cu", "Cu", "Cu", "Cu", "Cu", "Cu", "Cu", "Cu", "Cu", "Cu", "Cu", "Cu", "Cu"], "cell": [[5.074198, 0.0, 0.0], [2.537099, 4.394385, 0.0], [0.0, 0.0, 12.429197]], "positions": [[0.0, -0.0, -0.0], [1.26855, 2.197192, -0.0], [2.537099, -0.0, -0.0], [3.805649, 2.197192, -0.0], [1.273346, 0.735167, 2.091654], [2.537099, 2.924051, 2.091654], [3.800852, 0.735167, 2.091654], [5.074198, 2.92959, 2.087607], [2.537099, 1.464795, 4.158575], [3.805667, 3.661977, 4.152698], [5.074198, 1.464816, 4.152698], [6.342729, 3.661977, 4.152698], [3.805649, 2.197192, 6.214598], [2.537099, -0.0, 6.214598], [1.26855, 2.197192, 6.214598], [0.0, -0.0, 6.214598], [5.074198, 2.92959, 8.270621], [3.80563, 0.732408, 8.276498], [2.537099, 2.929569, 8.276498], [1.268568, 0.732408, 8.276498], [6.337951, 3.659218, 10.337542], [5.074198, 1.470333, 10.337542], [3.810445, 3.659218, 10.337542], [2.537099, 1.464795, 10.34159]]}}, {"cell": "close-packed stack, one Al in layer 1 from a fault", "k_mesh": [17, 17, 6], "energy_eV": -153059.54401068916, "stress_GPa": [[0.0389, -0.0011, -0.0028], [-0.0011, 0.0376, 0.0016], [-0.0028, 0.0016, -0.1868]], "total_site_moment_bohr_magnetons": 0.0, "start_made_by": "the ideal lattice", "start_angstrom": {"symbols": ["Al", "Cu", "Cu", "Cu", "Cu", "Cu", "Cu", "Cu", "Cu", "Cu", "Cu", "Cu", "Cu", "Cu", "Cu", "Cu", "Cu", "Cu", "Cu", "Cu", "Cu", "Cu", "Cu", "Cu"], "cell": [[5.074198, -0.0, -0.0], [2.537099, 4.394385, -0.0], [-1.26855, 0.732397, 12.429197]], "positions": [[0.0, 0.0, 0.0], [1.26855, 2.197192, -0.0], [2.537099, -0.0, -0.0], [3.805649, 2.197192, -0.0], [1.26855, 0.732397, 2.071533], [2.537099, 2.92959, 2.071533], [3.805649, 0.732397, 2.071533], [5.074198, 2.92959, 2.071533], [2.537099, 1.464795, 4.143066], [3.805649, 3.661987, 4.143066], [5.074198, 1.464795, 4.143066], [6.342748, 3.661987, 4.143066], [3.805649, 2.197192, 6.214598], [5.074198, 4.394385, 6.214598], [1.26855, 2.197192, 6.214598], [2.537099, 4.394385, 6.214598], [5.074198, 2.92959, 8.286131], [3.805649, 0.732397, 8.286131], [2.537099, 2.92959, 8.286131], [1.26855, 0.732397, 8.286131], [1.26855, 3.661987, 10.357664], [0.0, 1.464795, 10.357664], [3.805649, 3.661987, 10.357664], [2.537099, 1.464795, 10.357664]]}, "relaxed_by_dft_angstrom": {"symbols": ["Al", "Cu", "Cu", "Cu", "Cu", "Cu", "Cu", "Cu", "Cu", "Cu", "Cu", "Cu", "Cu", "Cu", "Cu", "Cu", "Cu", "Cu", "Cu", "Cu", "Cu", "Cu", "Cu", "Cu"], "cell": [[5.074198, 0.0, 0.0], [2.537099, 4.394385, 0.0], [-1.26855, 0.732397, 12.429197]], "positions": [[6.2e-05, -3.6e-05, -0.004732], [1.272134, 2.195123, 0.00336], [2.537133, 0.003863, 0.003945], [3.80232, 2.195232, 0.003945], [1.271862, 0.734507, 2.094356], [2.536928, 2.925667, 2.094356], [3.802137, 0.734425, 2.095599], [5.074294, 2.929535, 2.087352], [2.536677, 1.465038, 4.159245], [3.805775, 3.661914, 4.152773], [5.074672, 1.464995, 4.154049], [6.342811, 3.661477, 4.154049], [3.806231, 2.19777, 6.21388], [5.073989, 4.393592, 6.21388], [1.267913, 2.19756, 6.215857], [2.537312, 4.394262, 6.215816], [5.073403, 2.930049, 8.273134], [3.805212, 0.732649, 8.270558], [2.537743, 2.929533, 8.2724], [1.268921, 0.731867, 8.2724], [1.268715, 3.656405, 10.333915], [0.004917, 1.467442, 10.333915], [3.805398, 3.662132, 10.342918], [2.532219, 1.467612, 10.334996]]}}, {"cell": "close-packed stack, one Al in layer 2 from a fault", "k_mesh": [17, 17, 6], "energy_eV": -153059.5119232967, "stress_GPa": [[0.0108, 0.0021, 0.0002], [0.0021, 0.0131, -0.0001], [0.0002, -0.0001, -0.247]], "total_site_moment_bohr_magnetons": 0.0, "start_made_by": "the ideal lattice", "start_angstrom": {"symbols": ["Cu", "Cu", "Cu", "Cu", "Al", "Cu", "Cu", "Cu", "Cu", "Cu", "Cu", "Cu", "Cu", "Cu", "Cu", "Cu", "Cu", "Cu", "Cu", "Cu", "Cu", "Cu", "Cu", "Cu"], "cell": [[5.074198, -0.0, -0.0], [2.537099, 4.394385, -0.0], [-1.26855, 0.732397, 12.429197]], "positions": [[0.0, 0.0, 0.0], [1.26855, 2.197192, -0.0], [2.537099, -0.0, -0.0], [3.805649, 2.197192, -0.0], [1.26855, 0.732397, 2.071533], [2.537099, 2.92959, 2.071533], [3.805649, 0.732397, 2.071533], [5.074198, 2.92959, 2.071533], [2.537099, 1.464795, 4.143066], [3.805649, 3.661987, 4.143066], [5.074198, 1.464795, 4.143066], [6.342748, 3.661987, 4.143066], [3.805649, 2.197192, 6.214598], [5.074198, 4.394385, 6.214598], [1.26855, 2.197192, 6.214598], [2.537099, 4.394385, 6.214598], [5.074198, 2.92959, 8.286131], [3.805649, 0.732397, 8.286131], [2.537099, 2.92959, 8.286131], [1.26855, 0.732397, 8.286131], [1.26855, 3.661987, 10.357664], [0.0, 1.464795, 10.357664], [3.805649, 3.661987, 10.357664], [2.537099, 1.464795, 10.357664]]}, "relaxed_by_dft_angstrom": {"symbols": ["Cu", "Cu", "Cu", "Cu", "Al", "Cu", "Cu", "Cu", "Cu", "Cu", "Cu", "Cu", "Cu", "Cu", "Cu", "Cu", "Cu", "Cu", "Cu", "Cu", "Cu", "Cu", "Cu", "Cu"], "cell": [[5.074198, 0.0, 0.0], [2.537099, 4.394385, 0.0], [-1.26855, 0.732397, 12.429197]], "positions": [[-0.006107, -0.003711, -0.015719], [1.26871, 2.204338, -0.015719], [2.543627, -0.003769, -0.016967], [3.805853, 2.197075, -0.014087], [1.26859, 0.732374, 2.067918], [2.537109, 2.929585, 2.076179], [3.80561, 0.73248, 2.076139], [5.074107, 2.929582, 2.076139], [2.541363, 1.467496, 4.163054], [3.805442, 3.656944, 4.163054], [5.06942, 1.467554, 4.163647], [6.342484, 3.662139, 4.161658], [3.805414, 2.197328, 6.230043], [5.073576, 4.394744, 6.22361], [1.268728, 2.196684, 6.223142], [2.537629, 4.394484, 6.223142], [5.075089, 2.929612, 8.281849], [3.806074, 0.731614, 8.281849], [2.536206, 2.930105, 8.282826], [1.268054, 0.732683, 8.284264], [1.268989, 3.661734, 10.344987], [-0.000376, 1.465012, 10.345109], [3.805483, 3.661194, 10.342925], [2.537703, 1.465334, 10.342925]]}}, {"cell": "close-packed stack, one Al in layer 3 from a fault", "k_mesh": [17, 17, 6], "energy_eV": -153059.49082931035, "stress_GPa": [[0.0058, 0.0036, 0.0005], [0.0036, 0.0099, -0.0003], [0.0005, -0.0003, -0.3418]], "total_site_moment_bohr_magnetons": 0.0, "start_made_by": "the ideal lattice", "start_angstrom": {"symbols": ["Cu", "Cu", "Cu", "Cu", "Cu", "Cu", "Cu", "Cu", "Al", "Cu", "Cu", "Cu", "Cu", "Cu", "Cu", "Cu", "Cu", "Cu", "Cu", "Cu", "Cu", "Cu", "Cu", "Cu"], "cell": [[5.074198, -0.0, -0.0], [2.537099, 4.394385, -0.0], [-1.26855, 0.732397, 12.429197]], "positions": [[0.0, 0.0, 0.0], [1.26855, 2.197192, -0.0], [2.537099, -0.0, -0.0], [3.805649, 2.197192, -0.0], [1.26855, 0.732397, 2.071533], [2.537099, 2.92959, 2.071533], [3.805649, 0.732397, 2.071533], [5.074198, 2.92959, 2.071533], [2.537099, 1.464795, 4.143066], [3.805649, 3.661987, 4.143066], [5.074198, 1.464795, 4.143066], [6.342748, 3.661987, 4.143066], [3.805649, 2.197192, 6.214598], [5.074198, 4.394385, 6.214598], [1.26855, 2.197192, 6.214598], [2.537099, 4.394385, 6.214598], [5.074198, 2.92959, 8.286131], [3.805649, 0.732397, 8.286131], [2.537099, 2.92959, 8.286131], [1.26855, 0.732397, 8.286131], [1.26855, 3.661987, 10.357664], [0.0, 1.464795, 10.357664], [3.805649, 3.661987, 10.357664], [2.537099, 1.464795, 10.357664]]}, "relaxed_by_dft_angstrom": {"symbols": ["Cu", "Cu", "Cu", "Cu", "Cu", "Cu", "Cu", "Cu", "Al", "Cu", "Cu", "Cu", "Cu", "Cu", "Cu", "Cu", "Cu", "Cu", "Cu", "Cu", "Cu", "Cu", "Cu", "Cu"], "cell": [[5.074198, 0.0, 0.0], [2.537099, 4.394385, 0.0], [-1.26855, 0.732397, 12.429197]], "positions": [[0.000199, -0.000114, -0.013484], [1.269557, 2.196611, -0.006925], [2.537051, 0.000819, -0.004739], [3.804915, 2.196825, -0.004739], [1.263625, 0.729625, 2.056253], [2.537038, 2.935241, 2.056253], [3.810874, 0.729381, 2.056349], [5.074554, 2.929385, 2.059274], [2.537006, 1.464849, 4.144036], [3.80567, 3.661975, 4.1437], [5.074243, 1.464839, 4.144089], [6.342732, 3.661927, 4.144089], [3.810464, 2.200138, 6.233309], [5.074054, 4.388742, 6.233309], [1.263443, 2.200141, 6.23424], [2.537036, 4.394421, 6.230267], [5.073744, 2.929852, 8.298498], [3.805104, 0.732712, 8.290446], [2.537398, 2.929294, 8.291069], [1.268955, 0.732286, 8.291069], [1.269362, 3.662041, 10.352122], [0.00036, 1.464064, 10.352122], [3.80475, 3.662506, 10.356169], [2.536644, 1.465057, 10.355191]]}}], "run_times": ["r²SCAN equation of state in the DFT code (1 atoms): 16 s on 16 vCPUs (Intel Xeon).", "vibrations with the learned potential PET-OMat (108 atoms): 66 s on 16 vCPUs (Intel Xeon).", "search for sites, and vibrations, with the learned potential PET-OMat (108 atoms): 101 s on 16 vCPUs (AMD EPYC).", "r²SCAN relaxation, 4 runs (24 to 108 atoms): 39 to 295 s each on 16 vCPUs (AMD EPYC).", "r²SCAN relaxation, 4 runs (24 atoms): 69 to 326 s each on 60 vCPUs (AMD EPYC).", "search for states of lower symmetry with the learned potential PET-OMat (24 atoms): 13 s on 16 vCPUs (AMD EPYC)."]}